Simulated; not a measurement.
{"formula": "BaInAsO", "space_group": "Pmc2_1", "property": "infrared spectrum", "method": {"name": "r²SCAN+rVV10, from the harmonic vibrations at Γ and the Born charges, with the response to a field in r²SCAN", "program": "dft", "known_error": "In our tests of r²SCAN on 200 measured infrared and Raman lines of 41 crystals, half of the frequencies were within 1.6% and nine in ten within 7%, soft ones worst, but no intensity was compared with a measurement."}, "notes": ["By symmetry, the optical modes are 4A2, seen in Raman spectra alone; and 7A1 + 3B1 + 7B2, seen in both Raman and infrared spectra.", "Only a few kinds of bond are examined in naming a mode's motion, so it may also stretch others.", "The lines are at their harmonic, transverse frequencies. Stability away from Γ wasn't calculated. Intensities are areas, averaged over directions and for a mole of the formula as it's written. A relative one has the largest as 100, and is null where symmetry forbids the line. Brackets give the direction of the field that is absorbed. Only the main shares of the kinetic energy are given.", "The remaining notes are on the crystal's structure and ground state.", "The gap of an oxide of Zn, Cd, In or tetravalent Sn in r²SCAN+rVV10 is often half the real one."], "caution": "Some of these results are doubtful; see the notes after them.", "structure": {"cell": {"a": 4.425, "b": 7.638, "c": 6.574}, "sites": [["Ba", "2a", 0, 0.237, 0], ["In", "2b", 0.5, 0.3653, 0.4239], ["As", "2a", 0, 0.1992, 0.5032], ["O", "2b", 0.5, 0.3933, 0.0884]], "relaxed_in": "r²SCAN+rVV10", "starting_structure": "a calculated one from the Open Quantum Materials Database"}, "values": {"infrared_active_lines": 17, "strongest_line_cm-1": 300, "its_intensity_km_per_mol": 493, "total_intensity_km_per_mol": 1992, "highest_polar_longitudinal_frequency_cm-1": 517, "lines": [{"frequency_cm-1": 41, "symmetry": "A1 (∥ c)", "relative_intensity": 0, "raman_active": true, "kinetic_energy": "Ba 46%, In 26%, As 24%"}, {"frequency_cm-1": 53, "symmetry": "B2 (∥ b)", "relative_intensity": 0, "raman_active": true, "kinetic_energy": "Ba 56%, As 33%"}, {"frequency_cm-1": 60, "symmetry": "A2", "relative_intensity": null, "raman_active": true, "kinetic_energy": "In 41%, As 29%, Ba 28%"}, {"frequency_cm-1": 64, "symmetry": "A2", "relative_intensity": null, "raman_active": true, "kinetic_energy": "Ba 67%, In 16%"}, {"frequency_cm-1": 86, "symmetry": "B1 (∥ a)", "relative_intensity": 0, "raman_active": true, "kinetic_energy": "Ba 55%, In 24%, As 20%"}, {"frequency_cm-1": 98, "symmetry": "A1 (∥ c)", "relative_intensity": 0, "raman_active": true, "kinetic_energy": "In 51%, Ba 32%"}, {"frequency_cm-1": 98, "symmetry": "B2 (∥ b)", "relative_intensity": 12, "raman_active": true, "kinetic_energy": "Ba 51%, In 27%, As 21%"}, {"frequency_cm-1": 120, "symmetry": "A1 (∥ c)", "relative_intensity": 0, "raman_active": true, "kinetic_energy": "Ba 41%, As 31%, In 26%"}, {"frequency_cm-1": 140, "symmetry": "B2 (∥ b)", "relative_intensity": 1, "raman_active": true, "kinetic_energy": "As 57%, Ba 26%, In 16%"}, {"frequency_cm-1": 146, "symmetry": "A1 (∥ c)", "relative_intensity": 19, "raman_active": true, "kinetic_energy": "As 53%, Ba 37%"}, {"frequency_cm-1": 159, "symmetry": "B2 (∥ b)", "relative_intensity": 3, "raman_active": true, "kinetic_energy": "In 73%, Ba 23%"}, {"frequency_cm-1": 185, "symmetry": "B2 (∥ b)", "relative_intensity": 6, "raman_active": true, "kinetic_energy": "As 66%, In 29%"}, {"frequency_cm-1": 198, "symmetry": "A1 (∥ c)", "relative_intensity": 2, "raman_active": true, "kinetic_energy": "As 55%, In 43%"}, {"frequency_cm-1": 215, "symmetry": "A2", "relative_intensity": null, "raman_active": true, "kinetic_energy": "As 58%, In 42%"}, {"frequency_cm-1": 217, "symmetry": "B1 (∥ a)", "relative_intensity": 50, "raman_active": true, "kinetic_energy": "As 58%, In 42%"}, {"frequency_cm-1": 292, "symmetry": "A1 (∥ c)", "relative_intensity": 55, "raman_active": true, "kinetic_energy": "O 93%", "motion": "stretches In–O"}, {"frequency_cm-1": 299, "symmetry": "A2", "relative_intensity": null, "raman_active": true, "kinetic_energy": "O 95%"}, {"frequency_cm-1": 300, "symmetry": "B1 (∥ a)", "relative_intensity": 100, "raman_active": true, "kinetic_energy": "O 94%"}, {"frequency_cm-1": 333, "symmetry": "B2 (∥ b)", "relative_intensity": 10, "raman_active": true, "kinetic_energy": "O 93%", "motion": "stretches In–O"}, {"frequency_cm-1": 427, "symmetry": "A1 (∥ c)", "relative_intensity": 53, "raman_active": true, "kinetic_energy": "O 94%", "motion": "stretches In–O"}, {"frequency_cm-1": 476, "symmetry": "B2 (∥ b)", "relative_intensity": 92, "raman_active": true, "kinetic_energy": "O 94%", "motion": "stretches In–O"}]}, "ground_state": {"method": "r²SCAN+rVV10", "program": "dft", "energy_above_hull_meV_per_atom": 83, "magnetic_order": "none"}, "notes_on_the_results": {"notes": ["The second strongest line, at 476 cm⁻¹, is 92% as strong as the strongest, so a small error could make them change places.", "The Born charges, as means over directions and each element's atoms, are 2.49 for Ba, 2.59 for In, −2.34 for As and −2.74 for O. A line's dipole needn't follow from the mean Born charges, since their principal values run from 1.96 to 3.50 for In, from −3.01 to −1.95 for As and from −3.50 to −1.91 for O.", "In this method a strain lowers the structure's energy, so it is mechanically unstable, and these values are for it undistorted."]}, "run_times": {"this_property": ["r²SCAN+rVV10 finite-difference Γ-point phonons with their ground state (8 atoms, 108 k-points): 1.7 min on 16 vCPUs (Intel Xeon).", "r²SCAN DFPT permittivity and Born charges with their ground state (8 atoms, 108 k-points, 500-point k-mesh for the density and further k-points of its own for the field's response): 63 s on 16 vCPUs (Intel Xeon).", "Together these used 44 vCPU-minutes."]}}